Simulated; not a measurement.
{"formula": "La2MgSn", "space_group": "P4/mmm", "property": "Mössbauer parameters", "of": {"nucleus": "119Sn"}, "method": {"name": "r²SCAN", "program": "dft", "known_error": "In our tests its isomer shifts missed 27 measured ones by 0.12 mm/s on average, and its splittings were typically a quarter off, and too large for tin(II)."}, "notes": ["The parameters are for atoms at rest. Velocities are for the γ ray of 23.87 keV. The splitting has the sign of eQVzz, for the excited level's tabulated quadrupole moment Q of −132 mb (Stone, IAEA, INDC(NDS)-0833, 2021).", "The isomer shift is against CaSnO₃ or SnO₂, from the density at the nucleus by a straight line that is fitted to the measured shifts of 27 sites. How well it ranks similar crystals hasn't been tested.", "Spin–orbit coupling is left out, which can move the gradients at and beside Sn. In our tests it moved some heavy elements' by next to nothing, and Bi's in Bi₂Se₃ by over half."], "caution": "The crystal's structure or ground state is in some doubt; see the notes after the results.", "structure": {"cell": {"a": 5.206, "c": 4.497}, "sites": [["La", "2e", 0, 0.5, 0.5], ["Mg", "1a", 0, 0, 0], ["Sn", "1c", 0.5, 0.5, 0]], "relaxed_in": "r²SCAN", "starting_structure": "a calculated one from the Alexandria database"}, "values": {"sites": {"Sn": {"isomer_shift_mm_per_s": 1.91, "quadrupole_splitting_mm_per_s": 0.83, "Vzz_1e21_V_per_m2": -9.99, "asymmetry": 0, "Vzz_axis": "along c"}}}, "ground_state": {"method": "r²SCAN", "program": "dft", "energy_above_hull_meV_per_atom": 71, "magnetic_order": "none"}, "notes_on_the_results": {"notes": ["By Löwdin's projections, Sn's valence shell holds 1.43 s and 3.22 p electrons, of which the p orbital along the axis of Vzz holds 1.06 electrons, and the two across it 1.08 each on average. These counts move charge from anions to cations, so they compare only between sites with like neighbours, and to about 0.03 electron. In our tests an imbalance of under 0.2 electron followed the gradient poorly. In a few test crystals an s electron was worth about +3.6 mm/s of shift, and a p electron −0.4.", "The remaining notes are on the crystal's structure and ground state.", "Learned potentials relaxed some other structures of this formula and put them higher, and DFT didn't calculate them, so one may still be lower."]}, "run_times": {"this_property": ["r²SCAN single point with electric field gradients (4 atoms, 8,100 k-points): 16 s on 16 vCPUs (AMD EPYC).", "r²SCAN single point with electric field gradients (4 atoms, 3,146 k-points): 26 s on 4 vCPUs (AMD EPYC).", "r²SCAN single point (4 atoms, 1,620 k-points): 20 s on 4 vCPUs (AMD EPYC).", "Together these used 7.3 vCPU-minutes."]}}